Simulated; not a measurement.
{"formula": "RbGaSiO4", "space_group": "P31c", "property": "refractive index and optical absorption", "method": {"name": "r²SCAN by independent particles, moved to HSE06's gap, without excitons, local fields, phonons or spin–orbit coupling", "program": "dft", "known_error": "In our tests on 54 crystals with direct gaps over 1.2 eV, it missed the refractive index measured below the gap by 3% on average, while Abbe numbers were about a quarter too high, and absorption near the edge was often only half the measured."}, "notes": ["The remaining notes are on the crystal's structure and ground state.", "The gap in r²SCAN is typically 20 to 30% too narrow, by our tests."], "caution": "The crystal's structure or ground state is in some doubt; see the notes after the results.", "values": {"refractive_index_at_long_wavelengths": 1.58, "electronic_permittivity": 2.49, "refractive_index_at_589_nm": 1.59, "refractive_index_at_589_nm_by_polarisation": {"across c": 1.6, "along c": 1.58}, "birefringence_at_long_wavelengths": 0.014, "birefringence_at_589_nm": 0.015, "abbe_number": 68, "onset_of_direct_absorption_at_1_per_μm_eV": 6.94, "onset_above_band_gap_eV": 1.06, "onset_of_direct_absorption_at_10_per_μm_eV": 7.32, "direct_absorption_at_589_nm_per_μm": 0, "efficiency_of_an_ideal_solar_cell_0.5_μm_thick_by_direct_absorption_percent": 0.0}, "measured": ["Measured on RbGaSiO4 (phase not stated): refractive index 1.576 (at 589 nm)."], "structure": {"cell": {"a": 5.278, "c": 8.971}, "sites": [["Rb", "2a", 0, 0, 0], ["Ga", "2b", "1/3", "2/3", 0.1924], ["Si", "2b", "1/3", "2/3", 0.8086], ["O", "2b", "1/3", "2/3", 0.989], ["O", "6c", 0.0243, 0.3953, 0.7503]], "relaxed_in": "r²SCAN", "starting_structure": "a calculated one, made by putting other elements into a structure from the Materials Project or the Crystallography Open Database and relaxing it with the learned potential PET-OMat"}, "ground_state": {"method": "r²SCAN", "program": "dft", "energy_above_hull_meV_per_atom": 6, "magnetic_order": "none"}, "notes_on_the_results": {"notes": ["Every transition is moved up by 1.17 eV, which makes the least direct gap 5.88 eV, as in HSE06. That is also its band gap.", "The transition across r²SCAN's least direct gap, at Γ, is forbidden or nearly so: its Kane energy 2|p|²/m is under 0.01 eV. The first transition at that point whose mean Kane energy is 1 eV or more lies 1.08 eV higher.", "Direct absorption that is under 1 per μm, but can still matter in a thick piece, begins at the least direct gap of 5.88 eV.", "The polarisations' onsets lie close together: their spread, from where one reaches 1 per μm to where all do, is 0.01 eV.", "Up to 13 eV, the mean ε₂, smoothed by 0.1 eV, has peaks of 1.8 at 9.3 eV, 2.4 at 11.4 eV and 2.3 at 12.1 eV.", "The onsets share the error of HSE06's gap. In our tests on crystals other than halides to which it gave 4 to 6 eV, HSE06 missed 14 measured band gaps by 0.4 eV on average, nearly always too narrow, and 28 edges of absorption by as much, either way.", "The remaining notes are on the crystal's structure and ground state.", "The crystal lies 6 meV per atom above another structure of this formula, one built by analogy with a form of RbAlSiO₄, in space group Pna2_1."]}, "run_times": {"this_property": ["HSE06 single point (14 atoms, 24 k-points): 13 s on 16 vCPUs (Intel Xeon).", "r²SCAN single point with independent-particle optics (14 atoms, 81 k-points, 96 bands, k·p interpolation between the k-points): 53 s on 4 vCPUs (Intel Xeon).", "r²SCAN single point with independent-particle optics (14 atoms, 81 k-points, 1 k-point for the optics, 29 empty bands): 22 s on 4 vCPUs (Intel Xeon).", "Together these used 8.5 vCPU-minutes."]}}